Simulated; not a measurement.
{"formula": "SiC", "space_group": "P3m1", "property": "point defect", "of": {"defect": "Al on C's site", "site": ["C", "1c", "2/3", "1/3", 0.9503]}, "method": {"name": "HSE06 supercell at one k-point, with the atoms held where r²SCAN left them after a search in PBEsol, and corrected for its size, with a higher spin's energy counted from its closed shell's by a second code", "program": "VASP 6.6.1, with our DFT code for the band gap and the permittivities, our DFT code for the energy of a higher spin against its closed shell, and pydefect 0.10.1 for the correction", "known_error": "Only two deep acceptors' levels were checked, which were 0.06 and 0.13 eV deeper than measured. None of those checks against measurement had a state whose energy was counted from its closed shell's by a second code, as one is here."}, "notes": ["The remaining notes are on the crystal's structure and ground state.", "The gap in r²SCAN is typically 20 to 30% too narrow, by our tests."], "caution": "Some of these results are doubtful; see the notes after them.", "structure": {"cell": {"a": 3.078, "c": 12.593}, "sites": [["Si", "1a", 0, 0, 0], ["Si", "1a", 0, 0, 0.4005], ["Si", "1b", "1/3", "2/3", 0.2001], ["Si", "1b", "1/3", "2/3", 0.6005], ["Si", "1c", "2/3", "1/3", 0.8003], ["C", "1a", 0, 0, 0.15], ["C", "1a", 0, 0, 0.5509], ["C", "1b", "1/3", "2/3", 0.3505], ["C", "1b", "1/3", "2/3", 0.7505], ["C", "1c", "2/3", "1/3", 0.9503]], "relaxed_in": "r²SCAN", "starting_structure": "a calculated one from the Materials Project"}, "values": {"host_band_gap_eV": 2.63, "stable_charges": [3, 2, 1, 0, -1], "further_charges_may_be_stable": true, "transition_levels": [{"charges": "+3/+2", "above_valence_band_eV": 0.65, "below_conduction_band_eV": 1.98}, {"charges": "+2/+1", "above_valence_band_eV": 0.79, "below_conduction_band_eV": 1.85}, {"charges": "+1/0", "above_valence_band_eV": 1.28, "below_conduction_band_eV": 1.35}, {"charges": "0/-1", "above_valence_band_eV": 1.87, "below_conduction_band_eV": 0.77}]}, "measured": ["Measured on SiC (6H, P63mc): defect level above the valence band 0.257 eV (for Al, acceptor, optical ionisation energy).", "Measured on SiC (4H, P63mc): defect level above the valence band 183 meV, or 0.183 eV (for Al, acceptor).", "Measured on SiC (4H, P63mc): defect level above the valence band 0.23 eV (for Al, acceptor).", "Measured on SiC (6H, P63mc): defect level above the valence band 239 meV (for Al, acceptor).", "Measured on SiC (6H, P63mc): defect level above the valence band 0.249 eV (for Al, acceptor)."], "ground_state": {"method": "r²SCAN", "program": "our DFT code", "energy_above_hull_meV_per_atom": 0, "magnetic_order": "none"}, "notes_on_the_results": {"notes": ["Charges from +3 to −1 were calculated, in a supercell of 120 atoms whose images lie 10.7 Å apart. There, at one mean-value k-point, away from Γ, VASP relaxed 21 defect structures with PBEsol, and then, with r²SCAN, the best at each charge that the defect held. A relaxation stops, often at its first step in the second functional, once it is predicted to gain under 4 meV more in the first or 8 meV in the second, and that gain is counted. One that runs out of steps may have up to 50 meV left. The size correction (after Kumagai and Oba) uses a static permittivity of 9.8 to 10.2 by axis. Of three sites it is on the one that is lowest at a charge of −1, by 0.00 and 0.10 eV in PBEsol. Its other charges were started only there, and on another site its levels may differ. Of the five sites that C has, only three were calculated.", "VASP then ran HSE06 on five of the defect's structures and on the perfect cell, with the atoms held. Those are the states that were stable in r²SCAN or might become so, and the hybrid hasn't tested any other charge. The valence-band top is the perfect cell's highest level, moved by r²SCAN's step from its k-point to the true top, and the gap of 2.6 eV is HSE06's by our DFT code.", "As the Fermi level rises through the gap, the defect's charge goes from +3 to +2, then +1, then 0, then −1. (+3/+2) lies 0.65 eV above the valence-band top and 1.98 eV below the conduction-band bottom. (+2/+1) lies 0.79 eV above the valence-band top and 1.85 eV below the conduction-band bottom. (+1/0) lies 1.28 eV above the valence-band top and 1.35 eV below the conduction-band bottom. (0/−1) lies 1.87 eV above the valence-band top and 0.77 eV below the conduction-band bottom.", "At a charge of −1, it has 4 Si at 2.16 Å, where C had 4 Si at 1.89 Å. At a charge of 0, with one unpaired electron and 54% of the atoms' spin on two Si and one Al, it has 4 Si at 2.18 to 2.23 Å, where C had 4 Si at 1.89 Å. At a charge of +1, with two unpaired electrons and 52% of the atoms' spin on one Al and three Si, it has 4 Si at 2.17 to 2.26 Å, where C had 4 Si at 1.89 Å. At a charge of +2, with three unpaired electrons, it has 4 Si at 2.26 Å, where C had 4 Si at 1.89 Å. At a charge of +3, with two unpaired electrons and 54% of the atoms' spin on one Al and three Si, it has 3 C at 2.06 Å and 3 Si at 2.29 Å, where C had 4 Si at 1.89 Å (of which 1 Si is now 3.43 Å away), and lies 1.4 Å off the site.", "Where a closed shell's last filled and first empty orbitals lay close in energy and were at least partly localised, our DFT code relaxed it in r²SCAN both without spin and as a triplet. For the charge of +3, where they lay 0.38 eV apart, the triplet was then relaxed in VASP too, and there it lies 0.22 eV lower than the closed shell, and so takes its place. Our DFT code then ran HSE06 on both spins, each held at its own structure in r²SCAN. The higher spin's energy is VASP's for the closed shell plus our DFT code's difference, and its atoms' spins are our DFT code's, by Hirshfeld's partition. In HSE06 the triplet at +3 is 0.17 eV lower than the closed shell, and takes its place. No state with opposed spins and no net moment was sought.", "No charge more positive than +3 was calculated, though it may reach one, so a level may be missing. Each charge's spin was chosen at a k-point that splits degenerate levels, and in PBEsol unless another came close there or a triplet was run as above, so a higher one may be the true one. Only the nearest neighbours are listed, so longer bonds may be left out.", "The charge +2 is stable by only 0.07 eV, which is within this method's error, so it may not be stable at all. HSE06 often makes so wide a gap too narrow, by a few tenths of an eV or, in the widest, by over 2 eV, so levels may lie further from one edge or both than is given, and one just inside the true gap may be missed.", "Another form of this crystal is 1 meV per atom lower, so this one may be unstable to a distortion that this supercell can't hold.", "The remaining notes are on the crystal's structure and ground state.", "Another structure of this formula is level with the crystal within the error of its estimate. The estimate rests on a stored DFT result in VASP's r²SCAN, shifted by a fit to the scale of our DFT code's r²SCAN. Only the shift depends on a structure that a learned potential relaxed."]}, "run_times": {"this_property": ["Our DFT code, r²SCAN single point (10 atoms, 144 k-points): 7 s on 4 vCPUs (AMD EPYC).", "Our DFT code, HSE06 single point with band energies (10 atoms, 144 k-points, bands at 1 k-point): 27 s on 16 vCPUs (AMD EPYC).", "Our DFT code, r²SCAN single point with band energies (10 atoms, 225 k-points, bands at 4 k-points): 5 s on 4 vCPUs (AMD EPYC).", "Our DFT code, r²SCAN DFPT Γ-point phonons, permittivity and Born charges with their ground state (10 atoms, 144 k-points, further k-points of its own for the field's response): 15 s on 16 vCPUs (AMD EPYC).", "pydefect, finite-size charge corrections, 31 runs: 2 to 3 s each on 4 vCPUs (AMD EPYC), summing to 81 s.", "Our DFT code, r²SCAN relaxation of a supercell's atoms, to compare its spins, 2 runs (120 atoms, 1 k-point): 50 s (3 steps) and 3.0 min (spin-polarised, 5 steps) on 4 vCPUs (Intel Xeon).", "Our DFT code, HSE06 single point of a supercell, to compare its spins, 2 runs (120 atoms, 1 k-point): 5.2 min and 9.2 min (spin-polarised) on 4 vCPUs (Intel Xeon).", "Its runs, timed or not, include those on the perfect crystal, and the semilocal search for the defect's structures."]}}